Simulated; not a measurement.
{"formula": "YCuSc4S8", "space_group": "R3m", "property": "orbital make-up of the electronic states", "method": {"name": "r²SCAN, with Löwdin's projections of the states", "program": "our DFT code", "known_error": "In our tests on 61 crystals, our DFT code and VASP agreed within 0.05 eV on a centre and 1 point on a share nine times in ten, but another choice of orbitals often changes a share by 10 to 60% of itself, and typically moves a centre by 0.1 eV, or by 0.3 for an early metal's d and 0.7 for a metal's p."}, "notes": ["Our DFT code projects the states on free atoms' orbitals, made orthogonal by Löwdin's method, and our own script averages over energy, so counts and shares are approximate.", "A shell's centre is the mean energy of the middle 80% of its filled states, over all its element's atoms, and its marks are the means around their 10% and 90% points. Its count includes its share of the bonds, so a formally empty shell has one too.", "The shares of the highest filled and the lowest empty state are means over any states that are degenerate with them. Those within 0.3 eV can differ, since a flatter band nearby can outweigh that state.", "The rest of the states lies in shells that aren't named, such as most elements' outer s, or in no orbital, as between the atoms. Most metals' empty p shells aren't projected on, so their neighbours' counts and shares take in part of that weight.", "The d shells of Y and Sc are wide enough to take in part of the neighbours' states, so their weight in the filled states can be too high.", "The remaining notes are on the crystal's structure and ground state.", "r²SCAN puts Cu's and Ag's filled d levels too high, so such a compound's gap is typically 0.6 to 1.1 eV too narrow, and can close."], "values": {"filled_shells": {"Y 4d": {"electrons_per_atom": 1.8, "centre_eV": null, "lower_mark_eV": null, "upper_mark_eV": -1.4}, "Cu 3d": {"electrons_per_atom": 9.7, "centre_eV": -0.91, "lower_mark_eV": -2.9, "upper_mark_eV": -0.2}, "Sc 3d": {"electrons_per_atom": 1.6, "centre_eV": null, "lower_mark_eV": null, "upper_mark_eV": -1.2}, "S 3p": {"electrons_per_atom": 4.8, "centre_eV": -2.77, "lower_mark_eV": -4.2, "upper_mark_eV": -1.3}}, "shares_within_0.3_eV_of_the_valence_band_top_percent": {"Cu 3d": 61, "S 3p": 28, "Sc 3d": 6, "Y 4d": 1, "the rest": 4}, "shares_within_0.3_eV_of_the_conduction_band_bottom_percent": {"Sc 3d": 73, "Y 4d": 11, "S 3p": 6, "Cu 3d": 1, "the rest": 9}, "shares_of_the_highest_filled_state_percent": {"Cu 3d": 51, "S 3p": 36, "Sc 3d": 8, "Y 4d": 1, "the rest": 4}, "shares_of_the_lowest_empty_state_percent": {"Sc 3d": 76, "Y 4d": 14, "S 3p": 4, "Cu 3d": 2, "the rest": 5}}, "structure": {"cell": {"a": 7.514, "c": 18.764}, "sites": [["Y", "3a", 0, 0, 0], ["Cu", "3a", 0, 0, 0.3724], ["Sc", "3a", 0, 0, 0.6245], ["Sc", "9b", 0.1744, 0.8256, 0.8285], ["S", "3a", 0, 0, 0.243], ["S", "3a", 0, 0, 0.7562], ["S", "9b", 0.1652, 0.8348, 0.0855], ["S", "9b", 0.1726, 0.8274, 0.5735]], "relaxed_in": "r²SCAN", "starting_structure": "a calculated one from the Alexandria database"}, "ground_state": {"method": "r²SCAN", "program": "our DFT code", "energy_above_hull_meV_per_atom": 65, "magnetic_order": "none"}, "notes_on_the_results": {"notes": ["Part of Y 4d lies far down, among the s bands, which pull its lower mark down to −12.4 eV, and can pull its centre too, which comes out at −4.08 eV, so neither is given as a value.", "Part of Sc 3d lies far down, among the s bands, which pull its lower mark down to −9.3 eV, and can pull its centre too, which comes out at −3.13 eV, so neither is given as a value.", "Energies are from the valence-band top, and states are counted down to −12 eV, or −17 for Y 4d, Sc 3d and S 3p. A shell may have gaps between its marks, so its centre is a mean and needn't be a level. Weight in a distant band can pull a mark far out, and the centre too."]}, "run_times": {"this_property": ["Our DFT code, r²SCAN single point with density of states (14 atoms, 4×4×4 k-mesh, 9×9×9 k-mesh for the density of states): 29 s on 16 vCPUs (AMD EPYC)."]}}